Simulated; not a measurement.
{"formula": "Rb2Fe2Br7", "space_group": "P1", "property": "magnetic ordering temperature, exchange couplings and magnons", "method": {"name": "r²SCAN+U+rVV10 (U = 2.5 eV on Fe) fit to collinear orders' energies, with a classical Monte Carlo", "program": "The DFT code and UppASD 6.0.2", "known_error": "On oxides and fluorides with a U it was mostly too low, and came within a quarter of the measured ordering temperature for 7 of 9 in our first test but only 1 of 11 in a second, where it gave 0.1 to 2 times the measured one, and it was far too high for a ferromagnetic iodide."}, "notes": ["These values belong to the calculated collinear order, which may well not be the real one, and another order would have others.", "The couplings are from the energies of collinear orders, with the relaxed crystal held. 21 runs were made, in cells of up to 44 atoms. The k-meshes have 16 to 30 points.", "The model leaves out anisotropy, which can hold a collinear order against a small gain.", "The Curie–Weiss temperature is much rougher than an ordering temperature, and can have the wrong sign where couplings compete.", "A coupling's neighbours are the number of such pairs that an atom of its first site has, on average.", "With a U the couplings and magnons may still be too strong. Classical spins order too low, which can hide that in the temperature.", "An element's sites are numbered as they come in the structure.", "The remaining notes are on the crystal's structure and ground state.", "In our tests on five chlorides and bromides, the gap in r²SCAN with a U was up to 1.5 eV too narrow.", "r²SCAN+U+rVV10 can choose the wrong magnetic order, or give one to a crystal that really has none.", "With a U, an order of the d orbitals can distort a crystal far more than it really does."], "caution": "Some of these results are doubtful; see the notes after them.", "values": {"curie_temperature_K": null, "mean_field_temperature_K": null, "curie_weiss_temperature_K": -58, "model_keeps_the_order": false, "magnon_bandwidth_meV": null, "mean_spins_with_what_they_induce_μB": {"Fe1": 5.0, "Fe2": 4.0}, "chief_couplings": [{"pair": "Fe1–Fe2", "distance_Å": 4.27, "neighbours": 1, "spins": "opposed", "J_meV": -7.08}, {"pair": "Fe1–Fe2", "distance_Å": 5.85, "neighbours": 1, "spins": "opposed", "J_meV": -2.25}, {"pair": "Fe1–Fe2", "distance_Å": 6.57, "neighbours": 1, "spins": "opposed", "J_meV": -1.08}, {"pair": "Fe1–Fe2", "distance_Å": 6.66, "neighbours": 1, "spins": "opposed", "J_meV": -0.39}, {"pair": "Fe1–Fe2", "distance_Å": 6.95, "neighbours": 1, "spins": "opposed", "J_meV": -0.24}, {"pair": "Fe1–Fe2", "distance_Å": 8.08, "neighbours": 1, "spins": "opposed", "J_meV": -1.03}, {"pair": "Fe1–Fe2", "distance_Å": 8.26, "neighbours": 1, "spins": "opposed", "J_meV": -0.37}, {"pair": "Fe1–Fe1", "distance_Å": 6.04, "neighbours": 2, "spins": "parallel", "J_meV": -0.26}, {"pair": "Fe1–Fe1", "distance_Å": 7.19, "neighbours": 2, "spins": "parallel", "J_meV": -1.1}, {"pair": "Fe2–Fe2", "distance_Å": 6.04, "neighbours": 2, "spins": "parallel", "J_meV": -1.43}]}, "structure": {"cell": {"a": 6.043, "b": 7.188, "c": 9.179, "alpha": 107.74, "beta": 94.11, "gamma": 90.78}, "sites": [["Rb", "1a", 0, 0, 0], ["Rb", "1a", 0.4916, 0.5411, 0.4856], ["Fe", "1a", 0.1821, 0.0362, 0.4919], ["Fe", "1a", 0.3935, 0.453, 0.9227], ["Br", "1a", 0.3549, 0.8498, 0.2756], ["Br", "1a", 0.491, 0.1815, 0.6697], ["Br", "1a", 0.4926, 0.7519, 0.8671], ["Br", "1a", 0.5109, 0.292, 0.1099], ["Br", "1a", 0.9781, 0.2651, 0.4087], ["Br", "1a", 0.9824, 0.8264, 0.5905], ["Br", "1a", 0.9876, 0.4345, 0.8914]], "relaxed_in": "r²SCAN+U+rVV10 (U = 2.5 eV on Fe)", "starting_structure": "a calculated one from the Alexandria database"}, "ground_state": {"method": "r²SCAN+U+rVV10", "program": "dft", "energy_above_hull_meV_per_atom": 59, "magnetic_order": "ferrimagnetic"}, "notes_on_the_results": {"notes": ["They are fitted to E = −Σ J e·e over pairs of unit vectors, so a positive J favours parallel spins. There are 12 couplings, out to 8.3 Å, which take in those of longer bonds. Of the couplings, 2 are too small to tell from none, and taken as none. The fit has no separate term for one bond within that reach, at 8.14 Å, so its coupling is either missing or taken in by others. The fit misses the energies by 0.10 meV per spin, where those energies span 14 meV per spin. One of the orders lies 1.2 meV per spin below the calculated order.", "All of one atom's couplings add up to: Fe1 +9.73, Fe2 +9.59 meV. In such a sum each counts as positive where it favours this order. In the model, parallel spins lie 12 meV per spin above this order, with the structure held.", "Cooled in UppASD, the model ends in another collinear order, 1.1 meV per spin below this order. That gain is 18.2% of the cooled state's energy. In that state the Fe2–Fe2 pairs at 6.04 Å that are parallel in this order have a mean cosine of −1.00, and the Fe1–Fe1 pairs at 7.19 Å that are parallel in this order have a mean cosine of −1.00.", "In a classical Monte Carlo (UppASD) the cooled state orders at 22 K, against 46 K in mean field. Since that state isn't the collinear order that was calculated, neither of its temperatures is given as a value. In a ferrimagnet the Curie–Weiss temperature describes only the susceptibility far above the transition, and says little about the transition itself.", "With the same couplings, quantum spins that all had one S would have mean-field and Curie–Weiss temperatures (S + 1)/S times as large as these classical ones. But the model's moments differ in size, and if the real spins do too, no such factor holds.", "The remaining notes are on the crystal's structure and ground state.", "The crystal's relaxation began in space group C2/m with 11 atoms in the primitive cell, and didn't keep that symmetry."]}, "run_times": {"this_property": ["r²SCAN+U+rVV10 single point, 21 runs (spin-polarised): from 45 s to 4.3 min (both of those: 44 atoms, 18 k-points) on 16 vCPUs, summing to 43 min.", "UppASD, classical Heisenberg Monte Carlo temperature scan with the model's ground state (4 spins and 20 couplings per cell, supercells of some thousands of spins): 39 s on 16 vCPUs (AMD EPYC).", "Together these used 12 vCPU-hours."]}}